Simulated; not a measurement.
{"formula": "IrAsSe", "space_group": "Pca2_1", "property": "Seebeck coefficient against doping and temperature", "of": {"carriers": "holes"}, "method": {"name": "Boltzmann equation at a constant relaxation time, on HSE06's bands with spin–orbit coupling, as our own script fitted them to its levels and r²SCAN's", "program": "The DFT code and BoltzTraP2 26.3.1", "known_error": "In our only tests with gaps over 1 eV in r²SCAN, on three oxides and TiCoSb, whose gaps reach 2.2 eV, it fell short of all 14 measured coefficients, typically by a third."}, "notes": ["BoltzTraP2 interpolated the bands from 471 k-points that symmetry leaves distinct, and misses further points near the edges by about 2 meV.", "Each mass is that of one parabolic band with as many holes and the same conductivity or Seebeck coefficient.", "The values without an axis are for grains of all orientations side by side.", "While one sign of carrier conducts, the coefficient depends on how the relaxation time changes with energy, and not on its length. The second set of values has scattering in proportion to the density of states, which in doped crystals missed measurements by more, nearly always falling short, and sometimes had the wrong sign.", "The highest power factor is sought among the dopings of 10¹⁷ to 10²¹ per cm³ that give the coefficient the carriers' own sign, and leave the Fermi level within 0.5 eV of the gap.", "Doping only moves the Fermi level in the static crystal's bands, which is crude at 10²¹ per cm³. Phonon drag and polarons are left out, and whether the crystal can be so doped or so heated isn't calculated.", "The remaining notes are on the crystal's structure and ground state.", "The gap in r²SCAN is typically 20 to 30% too narrow, by our tests."], "structure": {"cell": {"a": 5.971, "b": 5.987, "c": 5.964}, "sites": [["Ir", "4a", 0.006, 0.2434, 0], ["As", "4a", 0.12, 0.1269, 0.3774], ["Se", "4a", 0.1161, 0.6353, 0.113]], "relaxed_in": "r²SCAN", "starting_structure": "a calculated one from the Open Quantum Materials Database"}, "values": {"net_doping_per_cm3": [1e+18, 1e+19, 1e+20, 1e+21], "seebeck_coefficient_microvolt_per_K": {"300 K": [586, 391, 212, 68], "600 K": [692, 494, 299, 124], "900 K": [747, 549, 352, 166]}, "seebeck_coefficient_with_scattering_by_density_of_states_microvolt_per_K": {"300 K": [449, 258, 113, 29], "600 K": [594, 398, 211, 62], "900 K": [666, 468, 274, 99]}, "seebeck_coefficient_by_axis_microvolt_per_K": {"a": {"300 K": [577, 383, 207, 67], "600 K": [689, 491, 297, 124], "900 K": [746, 548, 351, 166]}, "b": {"300 K": [577, 382, 206, 72], "600 K": [692, 494, 300, 126], "900 K": [748, 550, 353, 168]}, "c": {"300 K": [606, 409, 222, 65], "600 K": [696, 498, 302, 122], "900 K": [748, 549, 352, 165]}}, "conductivity_over_relaxation_time_1e18_per_ohm_m_s": {"300 K": [0.052, 0.52, 4.9, 37], "600 K": [0.04, 0.4, 3.9, 32], "900 K": [0.031, 0.31, 3.0, 26]}, "conductivity_over_relaxation_time_by_axis_1e18_per_ohm_m_s": {"a": {"300 K": [0.057, 0.56, 5.2, 38], "600 K": [0.042, 0.42, 4.0, 32], "900 K": [0.032, 0.32, 3.1, 26]}, "b": {"300 K": [0.05, 0.5, 4.6, 35], "600 K": [0.037, 0.37, 3.6, 29], "900 K": [0.029, 0.29, 2.8, 24]}, "c": {"300 K": [0.049, 0.49, 4.9, 40], "600 K": [0.041, 0.41, 4.0, 33], "900 K": [0.032, 0.32, 3.1, 27]}}, "fermi_level_below_the_valence_band_top_eV": {"300 K": [-0.09, -0.03, 0.04, 0.15], "600 K": [-0.27, -0.15, -0.03, 0.13], "900 K": [-0.48, -0.3, -0.12, 0.08]}, "conductivity_mass_in_electron_masses": {"300 K": [0.54, 0.54, 0.57, 0.76], "600 K": [0.7, 0.71, 0.72, 0.89], "900 K": [0.92, 0.92, 0.94, 1.1]}, "seebeck_mass_in_electron_masses": {"300 K": [2.0, 2.1, 2.3, 2.3], "600 K": [2.3, 2.3, 2.4, 2.4], "900 K": [2.4, 2.4, 2.4, 2.4]}, "highest_power_factor_over_relaxation_time_1e10_W_per_m_K2_s": {"300 K": 26, "600 K": 52, "900 K": 71}, "doping_at_that_power_factor_per_cm3": {"300 K": 3e+20, "600 K": 5e+20, "900 K": 9e+20}, "seebeck_coefficient_at_that_power_factor_microvolt_per_K": {"300 K": 146, "600 K": 167, "900 K": 178}, "gap_of_these_bands_eV": 1.89}, "ground_state": {"method": "r²SCAN", "program": "dft", "energy_above_hull_meV_per_atom": 0, "magnetic_order": "none"}, "notes_on_the_results": {"notes": ["The bands are r²SCAN's, corrected by a fit to HSE06's own levels at 38 k-points. Near the edges the fit misses a point that is left out of it by about 6 meV, on average.", "The bands have a gap of 1.89 eV, against a gap of 1.40 eV in r²SCAN with spin–orbit coupling.", "Within 0.3 eV of their top, the valence bands have maxima at a point near k = (0.4, 0.38, 0) (4 valleys, in one spin–orbit branch), at a point near k = (0, 0.4, 0.37) (4 valleys, in one spin–orbit branch, 0.02 eV lower), at a point near k = (0.38, 0, 0.4) (4 valleys, in one spin–orbit branch, 0.04 eV lower), at a point near k = (0, 0.4, 0.38) (4 valleys, in one spin–orbit branch, 0.04 eV lower) and further off at other points. Here k is in the reciprocal axes of the conventional cell. Valleys with a barrier of under 15 meV between them count as one. Where the coupling parts the spins, a valley that is named for a point may lie beside it."]}, "run_times": {"this_property": ["r²SCAN+SOC single point with band energies, 12 runs (12 atoms, 54 k-points): from 25 s (bands at 67 k-points) to 78 s (bands at 80 k-points) on 16 vCPUs, summing to 8.8 min.", "Gaussian-process model of a hybrid's correction to the bands, 3 runs: 2 to 3 s each on 4 vCPUs (AMD EPYC), summing to 7 s.", "HSE06+SOC single point with band energies, 5 runs (12 atoms, 3×3×3 k-mesh, bands at 6 k-points, light settings): 81 s to 5.8 min each on 32 vCPUs, summing to 16 min.", "BoltzTraP2, band interpolation and Boltzmann transport (12 atoms, 20 bands, 471 irreducible k-points): 16 s on 4 vCPUs (AMD EPYC).", "BoltzTraP2, band interpolation and search for valleys (12 atoms, 20 bands, 471 irreducible k-points): 18 s on 4 vCPUs (AMD EPYC).", "Together these used 11 vCPU-hours."]}}